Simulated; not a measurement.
{"property": "adsorption energy", "adsorbate": "SiCl4", "adsorbate_name": "silicon tetrachloride", "adsorbate_formula": "Cl4Si", "surface": "a free monolayer of h-BN", "series": ["Adsorption of the chlorosilanes on a free monolayer of h-BN, changing the number of Cl", "Adsorption of the methylchlorosilanes on a free monolayer of h-BN, changing the number of Cl", "Adsorption of the compounds SiX4 on a free monolayer of h-BN, changing the ligands", "Adsorption of the compounds MCl4 on a free monolayer of h-BN, changing the central atom M", "Adsorption of SiCl4 on layered materials, changing the material"], "definition": "The energy of the slab with one adsorbate, less those of the relaxed clean slab and the free adsorbate, so that a negative one means binding. It has no zero-point, thermal or spin–orbit term.", "method": "Plane-wave PAW DFT, with a dipole correction and Gaussian smearing of 0.01 eV, extrapolated to none. r²SCAN+rVV10 relaxed the slabs at a cutoff of 570 eV with the Γ point. rev-vdW-DF2, RPBE-D3, HSE06-D3 and ωB97M-V are self-consistent single points on those structures, at 510 eV (570 for ωB97M-V). D3 is the dftd3 library's, with zero damping for RPBE and Becke–Johnson damping for HSE06. The free adsorbate is in a box, at Γ. The DFT code's cutoffs are the middle of a smooth edge, and its single points have its search for lower electronic states. The slab's runs have no spin, and that with the adsorbate was tested for a magnetic state.", "slab": "The sheet has the bulk crystal's lattice, and one atom is held so that it can't drift. Its cell has 25 B and 25 N, and one adsorbate on one side, which is 0.74 per nm².", "search": "The learned potential PET-MAD with D3 and another learned potential proposed poses from 208 starts and 48 further moves. DFT took a few steps in 10 trials, and went on to relax 4. The search was for the whole molecule, and didn't look for its reactions, whose products may lie much lower. Starts were put in contact, so a barrier may lie between the gas and a structure here.", "known_errors": "Against 9 measured energies of hydrocarbons, N₂ and CO on graphite or graphene, r²SCAN+rVV10 passed our check. It missed them by 0.01 eV on average (3% of their mean), and changes between like cases by 0.02 eV (7%). The other methods' errors in the energies were 6% in rev-vdW-DF2 and 6% in RPBE-D3. None of those adsorbates had Cl or Si, so this case counts as unchecked. In 76 adsorptions of molecules on silicon and, less often, its oxide and nitride, mostly weak ones, the mean differences from our values corrected to CCSD(T) were 8% (0.05 eV) for r²SCAN+rVV10, 10% for rev-vdW-DF2, 12% for ωB97M-V, 15% for RPBE-D3 and 17% for HSE06-D3. In 70 random cases, two searches that were at least as thorough as this one differed by over 0.05 eV in five (by up to 1.2 eV, or about 50%), and in a sixth only one of them found a minimum with the molecule whole. So a lower structure is missed in a few per cent or more. In 25 cases, 1.3 to 2 times the area moved the energy by 0.02 eV on average (1%), and 0.19 at most. In 27 cases on nine crystalline faces, a slab half as thick again moved it by 0.01 eV on average (1%) and 0.08 at most, but on rutile TiO₂(110) the thickness moved it by up to 0.3 eV (12%).", "adsorption_energy_eV": {"r²SCAN+rVV10": -0.36, "rev-vdW-DF2": -0.35, "RPBE-D3": -0.34, "HSE06-D3": -0.44, "ωB97M-V": -0.43}, "agreement": "The 5 functionals agree on the sign. They span 0.10 eV, or 28% of r²SCAN+rVV10's value.", "in_r²SCAN+rVV10": {"geometry": {"about": "A bond here is a distance within 0.4 Å of the sum of two covalent radii, or 0.3 Å with H.", "binding": "No atom of it is within bonding distance of the surface, and it has no ordinary hydrogen bond.", "pair_that_comes_nearest_to_a_bond_ang": {"adsorbate Cl to surface B": 3.56}, "height_of_its_lowest_Cl_over_the_outermost_B_and_N_ang": 3.33, "its_most_changed_bonds_free_and_adsorbed_ang": {"Si–Cl": [[2.022, 2.023], [2.022, 2.023], [2.022, 2.023], [2.022, 2.021]]}, "largest_move_in_the_slab_but_for_H_ang": {"B": 0.06}, "shortest_distance_to_its_periodic_images_ang": 9.2}, "parts_of_the_energy_eV": {"straining_the_slab": 0.0, "straining_the_adsorbate": 0.0, "joining_the_two_in_those_shapes": -0.36}, "rVV10's_term_within_the_whole_eV": -0.25, "bader_charges_e": {"net_on_the_adsorbate's_atoms": 0.0}, "dipole_of_the_free_adsorbate_debye": 0.0, "shift_of_the_vacuum_level_on_adsorption_eV": -0.01, "vibrations": {"about": "Harmonic and unscaled. The slab is fixed. Modes against the surface are rough, and those under 100 cm⁻¹ aren't listed.", "free_per_cm": [614, 611, 611, 416, 218, 218, 218, 145, 145], "adsorbed_per_cm": [615, 607, 606, 416, 218, 218, 217, 147, 147], "change_of_zero_point_energy_on_adsorption_eV": 0.01}, "structure": {"about": "In Å, from the slab's nearest atom, with z along the outward normal.", "cell_ang": [[12.503, 0.0, 0.0], [-6.251, 10.828, 0.0], [0.0, 0.0, 21.0]], "adsorbate": ["Si 0.02 2.84 4.04", "Cl 1.69 3.77 3.37", "Cl 0.01 2.84 6.06", "Cl -1.61 3.82 3.36", "Cl -0.01 0.94 3.36"], "nearest_atoms_of_the_slab": ["N 0.00 0.00 0.00", "N 2.50 4.33 0.00", "N -2.50 4.33 0.01", "B 2.50 2.89 0.01", "B -1.25 0.72 0.01", "B -1.25 5.05 0.01", "B 1.25 0.72 0.01", "B -2.50 2.89 0.01", "B 1.25 5.05 0.01", "N 1.25 2.17 0.00", "N 0.00 4.33 0.00", "N -1.25 2.17 0.00", "B 0.00 2.89 0.00"]}}, "orbital_levels_from_the_vacuum_eV": {"about": "A thin slab's edges differ from a thick crystal's, and may be those of either face. An empty level within 1.2 eV of the vacuum is left out.", "r²SCAN+rVV10": {"clean_slab_over_the_whole_zone": {"highest_filled": -6.03}, "free_adsorbate": {"highest_filled": -8.47, "lowest_empty": -1.39}, "clean_slab_on_the_mesh": {"highest_filled": -6.44}, "with_the_adsorbate_on_the_mesh": {"highest_filled": -6.44, "lowest_empty": -1.51, "shares_of_those_on_the_adsorbate": [0.0, 0.88]}}, "HSE06": {"clean_slab_over_the_whole_zone": {"highest_filled": -6.57}, "free_adsorbate": {"highest_filled": -9.15, "lowest_empty": -1.26}, "clean_slab_on_the_mesh": {"highest_filled": -7.0}, "with_the_adsorbate_on_the_mesh": {"highest_filled": -7.02, "lowest_empty": -1.36, "shares_of_those_on_the_adsorbate": [0.0, 0.79]}}}, "runs_below": "They are those on the slab with its adsorbate, and any that ran out of memory. The references' had like inputs, and are left out with their warnings. The first steps were stopped after six on purpose, which the DFT code can call a failure.", "run_times": ["relaxations with a learned potential, and not DFT (55 atoms): 20 s on one shared H100.", "search for poses with the learned potential PET-MAD-S 1.6.0 and D3 (55 atoms): 790 s on 16 vCPUs (AMD EPYC).", "r²SCAN+rVV10 first steps from several poses in the DFT code, 3 runs (55 atoms): 67 to 222 s each on 8 vCPUs (AMD EPYC).", "r²SCAN+rVV10 relaxation, 4 runs (55 atoms): 20 to 21 s each on 8 vCPUs (AMD EPYC).", "r²SCAN+rVV10 forces at displaced structures, for vibrations, in the DFT code (55 atoms): 471 s on 8 vCPUs (AMD EPYC).", "r²SCAN+rVV10 single point, 2 runs (55 atoms): 61 to 123 s each on 8 vCPUs (AMD EPYC).", "rev-vdW-DF2 and RPBE single points (55 atoms): 18 s on 8 vCPUs (AMD EPYC).", "HSE06 single point (55 atoms): 10 s on one H200.", "ωB97M-V single point (55 atoms): 19 s on one H200."]}